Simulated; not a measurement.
{"formula": "RbTe2O6", "space_group": "Fd-3m", "property": "plasma frequency and Fermi velocity", "method": {"name": "r²SCAN", "program": "The DFT code and BoltzTraP2 26.3.1", "known_error": "In our tests on 28 metals, its plasma frequencies missed the measured ones by 13% in the median and were mostly too high, most of all in the magnets Fe and FeSn, at 1.7 and 2.6 times the measured."}, "notes": ["BoltzTraP2 interpolated the bands from 195 irreducible k-points. The sums over the Fermi surface are at 300 K, without spin–orbit coupling. The plasma frequency is Drude's, unscreened. All electrons are taken to have one mean free path λ, which isn't calculated. Correlations that make electrons heavier are left out.", "The remaining notes are on the crystal's structure and ground state.", "A real form can lie above another if it is made at high pressure or temperature. DFT can also misrank two forms, as r²SCAN puts rutile above anatase, and hcp Co above bcc."], "caution": "Some of these results are doubtful; see the notes after them.", "structure": {"origin_choice": 2, "cell": {"a": 10.402}, "sites": [["Rb", "8a", 0.125, 0.125, 0.125], ["Te", "16d", 0.5, 0.5, 0.5], ["O", "48f", 0.4317, 0.125, 0.125]], "relaxed_in": "r²SCAN", "starting_structure": "a calculated one from the Materials Project"}, "values": {"plasma_frequency_eV": 1.45, "rms_fermi_velocity_1e5_m_per_s": 6.06, "resistivity_times_mean_free_path_1e-16_ohm_m2": 150}, "ground_state": {"method": "r²SCAN", "program": "dft", "energy_above_hull_meV_per_atom": 13, "magnetic_order": "none"}, "notes_on_the_results": {"notes": ["On their own k-mesh, these sums have 0.034 states per eV and atom at the Fermi level.", "In this method it has few carriers, whose number rests on a slight overlap of the bands, so these figures are only rough.", "The remaining notes are on the crystal's structure and ground state.", "The crystal lies 13 meV per atom above another structure of this formula, one built by analogy with a form of KTe₂O₆, in space group C2/m.", "The ground state's bands, in r²SCAN, touch or overlap only slightly, and that functional can close a real gap."]}, "run_times": {"this_property": ["r²SCAN single point with band energies, 2 runs (18 atoms, 5×5×5 k-mesh): 16 s (bands at 20 k-points) and 20 s (bands at 35 k-points) on 4 vCPUs (AMD EPYC).", "r²SCAN single point with band energies, 5 runs (18 atoms, 5×5×5 k-mesh): from 9 s (bands at 73 k-points) to 26 s (bands at 320 k-points) on 16 vCPUs (AMD EPYC), summing to 94 s.", "BoltzTraP2, band interpolation and Boltzmann transport, 4 runs (18 atoms, 2 bands): from 3 s (20 irreducible k-points) to 3 s (195 irreducible k-points) on 4 vCPUs (AMD EPYC), summing to 12 s.", "Together these used 28 vCPU-minutes."]}}